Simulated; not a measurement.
{"formula": "BAs", "space_group": "F-43m", "property": "a dopant's or impurity's charge states, levels and formation energy", "of": {"defect": "Au on B's site"}, "series": ["Guests on B's site in BAs (F-43m)", "Au on B's site in different crystals"], "results": {"r²SCAN": {"method": {"name": "r²SCAN supercell at one k-point, searched from several starting structures in PBEsol, corrected for its size, and set against HSE06's band edges, with the energies of the states that are stable or nearly so from a larger supercell of 128 atoms at four k-points", "program": "VASP 6.6.1 for the supercells and the alignment of the band edges, and our DFT code for the host's permittivities, gap in HSE06 and competing phases, with our own scripts for the search, the relaxations and the size correction", "known_error": "As it's run here, against 33 measured levels of 4d and 5d metals on a site (21 in Si or Ge), this method was 0.18 eV off on average, or 14% of the gap (35% at worst), and mostly too high, where guessing mid-gap is 26% off. Any that it didn't find in the gap (5) count as at its edge. That passed our mark. The tests of the method as it's run here weren't blind: the calculation, and our rules for which values count, were refined after results on those cases had been seen, though nothing was fitted to them. Formation energies were checked only for 8 interstitial 3d metals in Si, and were 0.43 eV (16%) from measured ones on average, and mostly too low.", "formation_energies": "They are VASP's, all shifted by under 0.01 eV, which is our DFT code's difference from it on single points at a charge of 0, each with its own elements. That is because VASP's PAW files here are lighter."}, "values": {"host_band_gap_in_HSE06_eV": 1.83, "stable_charges": [1, 0, -1, -2], "transition_levels": [{"charges": "+1/0", "above_valence_band_eV": 0.48, "below_conduction_band_eV": 1.35}, {"charges": "0/-1", "above_valence_band_eV": 1.03, "below_conduction_band_eV": 0.8}, {"charges": "-1/-2", "above_valence_band_eV": 1.65, "below_conduction_band_eV": 0.18}], "formation_energy_with_fermi_level_at_valence_band_top_eV": {"+2": 3.24, "+1": 3.22, "0": 3.7, "-1": 4.72, "-2": 6.38}, "formation_energy_with_fermi_level_in_mid_gap_eV": 3.7, "growth_for_these_energies": {"favours_the_defect": "most", "chemical_potentials_from_elements_at_0_K_eV": {"Au": -0.12, "B": -0.24}, "in_equilibrium_with": ["the phases into which the crystal would decompose, in its place", "elemental As", "solid Au₂As₃ (structure by analogy)", "solid B₆As from the Materials Project"]}, "unpaired_electrons": {"+1": 1, "0": 0, "-1": 1, "-2": 0}}, "bader_charges": {"method": "Bader's partition of r²SCAN's density in our DFT code, on VASP's structures and spins, in units of e. They are usually much smaller than formal charges.", "by_the_cell's_charge": {"+1": {"guest": -0.38, "atom_that_it_replaces": 0.21, "nearest_neighbours": [{"element": "As", "count": 4, "mean_charge": -0.14, "in_the_perfect_crystal": -0.21}]}, "0": {"guest": -0.47, "atom_that_it_replaces": 0.21, "nearest_neighbours": [{"element": "As", "count": 4, "mean_charge": -0.15, "in_the_perfect_crystal": -0.21}]}, "−1": {"guest": -0.52, "atom_that_it_replaces": 0.21, "nearest_neighbours": [{"element": "As", "count": 4, "mean_charge": -0.17, "in_the_perfect_crystal": -0.21}]}, "−2": {"guest": -0.59, "atom_that_it_replaces": 0.21, "nearest_neighbours": [{"element": "As", "count": 4, "mean_charge": -0.18, "in_the_perfect_crystal": -0.21}]}}}, "second_code": {"method": "Our DFT code repeated the stable states in r²SCAN as single points on VASP's structures and spins, with its own PAW files and its own energies of the elements. It then searched each for a lower electronic state, with the spin free and the atoms held. The structures, the band edges, any change in a larger supercell and any hydrogen-like estimate are taken from the first calculation, so those aren't checked.", "levels_above_valence_band": {"(+1/0)": {"VASP_eV": 0.48, "dft_eV": 0.48, "difference_as_percent_of_the_gap": 0.3}, "(0/−1)": {"VASP_eV": 1.03, "dft_eV": 1.03, "difference_as_percent_of_the_gap": 0.2}, "(−1/−2)": {"VASP_eV": 1.65, "dft_eV": 1.65, "difference_as_percent_of_the_gap": 0.0}}, "formation_energy_from_the_elements_in_mid_gap": {"VASP_eV": 3.83, "dft_eV": 3.83, "difference_as_percent": -0.1}, "search_by_charge": {"+1": "It found no state more than 0.05 eV lower.", "0": "It found no state more than 0.05 eV lower.", "−1": "It found no state more than 0.05 eV lower.", "−2": "It found no state more than 0.05 eV lower."}}, "g0w0": {"method": "Our DFT code ran G₀W₀ from r²SCAN, without spin–orbit coupling, on the host's own cell, with a k-mesh of 5×5×5, and on the defect's closed shells, with the supercell's 54 sites and one k-point. A closed shell's quasiparticle gives the level with the atoms held, and our own code corrects that for the cell's size, taking its charge as a point. VASP's energy of the relaxation that follows is added where an electron leaves, and subtracted where one arrives. A level that takes several electrons at once is the mean of its steps. These levels weren't converged in the cell's size or checked against measurements, and a d or f level can depend strongly on the functional from which G₀W₀ starts.", "host's_gap_eV": 2.01, "levels": {"(0/−1)": {"r²SCAN's_level_as_percent_of_HSE06's_gap": 56, "G₀W₀'s_level_above_its_valence_band_eV": 1.05, "as_percent_of_its_gap": 52, "steps": [{"from_charge": 0, "to_charge": -1, "G₀W₀'s_level_with_the_atoms_held_eV": 1.46, "r²SCAN's_relaxation_energy_eV": 0.11, "change_in_a_larger_supercell_eV": -0.29}]}, "(−1/−2)": {"r²SCAN's_level_as_percent_of_HSE06's_gap": 90, "G₀W₀'s_level_above_its_valence_band_eV": 1.69, "as_percent_of_its_gap": 84, "steps": [{"from_charge": -2, "to_charge": -1, "G₀W₀'s_level_with_the_atoms_held_eV": 2.02, "r²SCAN's_relaxation_energy_eV": 0.09, "change_in_a_larger_supercell_eV": -0.42}]}}}}, "HSE06": {"method": {"name": "HSE06 supercell at one k-point, with the atoms relaxed from where r²SCAN left them after a search in PBEsol, and corrected for its size, with r²SCAN's changes of energy in a larger supercell of 128 atoms at four k-points", "program": "Our DFT code, after the semilocal runs in VASP 6.6.1, with our own scripts for the search, the relaxations and the size correction", "known_error": "As it's run here, against 33 measured levels of 4d and 5d metals on a site (21 in Si or Ge), this method was 0.12 eV off on average, or 10% of the gap (32% at worst), and mostly too high, where guessing mid-gap is 26% off. Any that it didn't find in the gap (6) count as at its edge. That passed our mark. The tests of the method as it's run here weren't blind: the calculation, and our rules for which values count, were refined after results on those cases had been seen, though nothing was fitted to them."}, "values": {"host_band_gap_eV": 1.83, "stable_charges": [1, 0, -1, -2], "transition_levels": [{"charges": "+1/0", "above_valence_band_eV": 0.36, "below_conduction_band_eV": 1.46}, {"charges": "0/-1", "above_valence_band_eV": 0.92, "below_conduction_band_eV": 0.91}, {"charges": "-1/-2", "above_valence_band_eV": 1.54, "below_conduction_band_eV": 0.29}], "capture_of_a_carrier": {"check_of_the_relaxation_energy": {"method": "r²SCAN in VASP, on its own structures, corrected for each cell's size", "in_the_first_supercell_at_one_k_point_eV": 0.09, "in_128_atoms_with_four_k_points_eV": 0.05, "note": "With those four the defect's level is a partly filled band, which can hide a real Jahn–Teller distortion, so that cell's value may itself be too low."}, "charge_before": -1, "captures": "hole", "zero_phonon_line_eV": 0.92, "relaxation_energy_eV": 0.1, "mean_phonon_energy_meV": 67, "huang_rhys_factor": 1.5, "classical_barrier_to_nonradiative_capture_eV": 1.64, "emission_peak_if_radiative_eV": 0.82, "emission_width_at_300_K_eV": 0.21}}}, "DD-RSH-CAM": {"method": {"name": "DD-RSH-CAM supercell at one k-point, with the atoms relaxed from where r²SCAN left them after a search in PBEsol, and corrected for its size, with r²SCAN's changes of energy in a larger supercell of 128 atoms at four k-points", "program": "Our DFT code, after the semilocal runs in VASP 6.6.1, with our own scripts for the search, the relaxations and the size correction", "known_error": "As it's run here, against 31 measured levels of 4d and 5d metals on a site (21 in Si or Ge), this method was 0.17 eV off on average, or 13% of the gap (32% at worst), and mostly too high, where guessing mid-gap is 25% off. Any that it didn't find in the gap (6) count as at its edge. That passed our mark. It gave no value for 2 more. The tests of the method as it's run here weren't blind: the calculation, and our rules for which values count, were refined after results on those cases had been seen, though nothing was fitted to them."}, "values": {"host_band_gap_eV": 1.79, "stable_charges": [1, 0, -1, -2], "transition_levels": [{"charges": "+1/0", "above_valence_band_eV": 0.43, "below_conduction_band_eV": 1.36}, {"charges": "0/-1", "above_valence_band_eV": 0.97, "below_conduction_band_eV": 0.82}, {"charges": "-1/-2", "above_valence_band_eV": 1.58, "below_conduction_band_eV": 0.22}], "capture_of_a_carrier": {"check_of_the_relaxation_energy": {"method": "r²SCAN in VASP, on its own structures, corrected for each cell's size", "in_the_first_supercell_at_one_k_point_eV": 0.09, "in_128_atoms_with_four_k_points_eV": 0.05, "note": "With those four the defect's level is a partly filled band, which can hide a real Jahn–Teller distortion, so that cell's value may itself be too low."}, "charge_before": -1, "captures": "hole", "zero_phonon_line_eV": 0.97, "relaxation_energy_eV": 0.1, "mean_phonon_energy_meV": 68, "huang_rhys_factor": 1.5, "classical_barrier_to_nonradiative_capture_eV": 1.82, "emission_peak_if_radiative_eV": 0.87, "emission_width_at_300_K_eV": 0.21}}}}, "formation_energy_from_the_elements_in_mid_gap": {"about": "The guest comes from its element at 0 K, and any atom that it replaces returns to its own, so no compound limits their chemical potentials. The Fermi level is in the middle of HSE06's gap, and each method has its own lowest charge there. The elements have r²SCAN's structures and magnetic orders in each method, but for weak moments and moves worth under 0.05 eV, and any change that r²SCAN found in a larger supercell is added in each. Unless it's noted otherwise, the r²SCAN and rev-vdW-DF2 values are VASP's, shifted by our DFT code's difference from it on single points in r²SCAN. The HSE06 value comes from the same code and supercells as its levels, with no dispersion forces. The rev-vdW-DF2 value comes from single points in VASP on r²SCAN's structures and spins, at each charge within 0.5 eV of the lowest in r²SCAN. HSE06's and rev-vdW-DF2's formation energies haven't been checked against measurements.", "r²SCAN": {"program": "VASP, shifted towards our DFT code", "charge": 0, "energy_eV": 3.83}, "HSE06": {"program": "our DFT code", "charge": 0, "energy_eV": 3.93, "by_charge_with_fermi_level_at_valence_band_top_eV": {"+1": 3.57, "0": 3.93, "−1": 4.85, "−2": 6.39}}, "rev-vdW-DF2": {"program": "VASP, shifted towards our DFT code", "charge": 0, "energy_eV": 3.77}, "agreement": {"on_the_sign": "they agree", "spread_eV": 0.16, "spread_as_percent_of_the_mean_size": 4}}, "explaining_quantities": {"about": "These are for the first supercell, and the charges that came out stable, except those whose energy is only an estimate. Each functional relaxes from the last one's structure, and stops once it's predicted to gain under 8 meV more (16 in r²SCAN, after its first step), so distances may be a few hundredths of an Å off its own minimum, or still the last one's. One k-point can split bonds that should be equal, by as much as 6% for a soft centre in a narrow gap, and so a splitting of that size doesn't show a real distortion. A guest's move off its site may be false too. Orbitals are Kohn–Sham ones at the supercell's one k-point, which misses the band edges, and count from that functional's own valence-band top with no correction for the cell's charge, so they aren't transition levels. The nearest atoms needn't all be bonded.", "host_band_edges_on_r²SCAN's_structure_with_the_mean_potentials_aligned": {"r²SCAN": {"valence_band_top_eV": 0.0, "conduction_band_bottom_eV": 1.37}, "HSE06": {"valence_band_top_eV": -0.3, "conduction_band_bottom_eV": 1.52}}, "host_static_permittivity_in_r²SCAN_principal_values": [9.4, 9.4, 9.4], "r²SCAN": {"moments_and_shares": "within VASP's atomic spheres", "nearest_atoms_of_the_replaced_atom_Å": {"As": [2.07, 2.07, 2.08, 2.08]}, "by_charge": {"+1": {"no_atom_moved_in_this_functional": true, "nearest_atoms_Å": {"As": [2.33, 2.33, 2.39, 2.4]}, "guest_off_its_site_Å": 0.15, "largest_move_of_a_host_atom_Å": 0.35, "the_cell's_moment_μB": 1, "moment_on_the_guest_μB": 0.16, "highest_filled_orbital": {"eV": 0.09, "percent_on_the_guest": 24}, "lowest_empty_orbital": {"eV": 0.37, "percent_on_the_guest": 25}}, "0": {"no_atom_moved_in_this_functional": true, "nearest_atoms_Å": {"As": [2.32, 2.32, 2.36, 2.37]}, "guest_off_its_site_Å": 0.13, "largest_move_of_a_host_atom_Å": 0.32, "the_cell's_moment_μB": 0, "highest_filled_orbital": {"eV": 0.28, "percent_on_the_guest": 26}, "lowest_empty_orbital": {"eV": 0.9, "percent_on_the_guest": 23}}, "-1": {"no_atom_moved_in_this_functional": true, "nearest_atoms_Å": {"As": [2.32, 2.32, 2.35, 2.36]}, "guest_off_its_site_Å": 0.12, "largest_move_of_a_host_atom_Å": 0.31, "the_cell's_moment_μB": 1, "moment_on_the_guest_μB": 0.17, "highest_filled_orbital": {"eV": 0.81, "percent_on_the_guest": 24}, "lowest_empty_orbital": {"eV": 1.25, "percent_on_the_guest": 27}}, "-2": {"no_atom_moved_in_this_functional": true, "nearest_atoms_Å": {"As": [2.31, 2.31, 2.33, 2.33]}, "guest_off_its_site_Å": 0.09, "largest_move_of_a_host_atom_Å": 0.3, "the_cell's_moment_μB": 0, "highest_filled_orbital": {"eV": 1.22, "percent_on_the_guest": 29}, "lowest_empty_orbital": {"eV": 2.0, "percent_on_the_guest": 2}}}}, "HSE06": {"moments_and_shares": "Hirshfeld's and Voronoi's, in our DFT code", "nearest_atoms_of_the_replaced_atom_Å": {"As": [2.07, 2.07, 2.08, 2.08]}, "by_charge": {"+1": {"nearest_atoms_Å": {"As": [2.33, 2.33, 2.41, 2.41]}, "guest_off_its_site_Å": 0.15, "largest_move_of_a_host_atom_Å": 0.35, "the_cell's_moment_μB": 1, "moment_on_the_guest_μB": 0.22, "highest_filled_orbital": {"eV": 0.09, "percent_on_the_guest": 18}, "lowest_empty_orbital": {"eV": 0.81, "percent_on_the_guest": 20}}, "0": {"nearest_atoms_Å": {"As": [2.33, 2.33, 2.36, 2.36]}, "guest_off_its_site_Å": 0.11, "largest_move_of_a_host_atom_Å": 0.32, "the_cell's_moment_μB": 0, "highest_filled_orbital": {"eV": 0.25, "percent_on_the_guest": 19}, "lowest_empty_orbital": {"eV": 1.32, "percent_on_the_guest": 19}}, "-1": {"no_atom_moved_in_this_functional": true, "nearest_atoms_Å": {"As": [2.32, 2.32, 2.35, 2.36]}, "guest_off_its_site_Å": 0.12, "largest_move_of_a_host_atom_Å": 0.31, "the_cell's_moment_μB": 1, "moment_on_the_guest_μB": 0.23, "highest_filled_orbital": {"eV": 0.77, "percent_on_the_guest": 19}, "lowest_empty_orbital": {"eV": 1.67, "percent_on_the_guest": 21}}, "-2": {"nearest_atoms_Å": {"As": [2.3, 2.3, 2.33, 2.33]}, "guest_off_its_site_Å": 0.08, "largest_move_of_a_host_atom_Å": 0.27, "the_cell's_moment_μB": 0, "highest_filled_orbital": {"eV": 1.12, "percent_on_the_guest": 21}, "lowest_empty_orbital": {"eV": 2.49, "percent_on_the_guest": 1}}}}, "DD-RSH-CAM": {"moments_and_shares": "Hirshfeld's and Voronoi's, in our DFT code", "nearest_atoms_of_the_replaced_atom_Å": {"As": [2.07, 2.07, 2.08, 2.08]}, "by_charge": {"+1": {"nearest_atoms_Å": {"As": [2.34, 2.34, 2.41, 2.41]}, "guest_off_its_site_Å": 0.14, "largest_move_of_a_host_atom_Å": 0.35, "the_cell's_moment_μB": 1, "moment_on_the_guest_μB": 0.2, "highest_filled_orbital": {"eV": 0.14, "percent_on_the_guest": 17}, "lowest_empty_orbital": {"eV": 0.91, "percent_on_the_guest": 18}}, "0": {"nearest_atoms_Å": {"As": [2.34, 2.34, 2.37, 2.37]}, "guest_off_its_site_Å": 0.11, "largest_move_of_a_host_atom_Å": 0.33, "the_cell's_moment_μB": 0, "highest_filled_orbital": {"eV": 0.29, "percent_on_the_guest": 18}, "lowest_empty_orbital": {"eV": 1.42, "percent_on_the_guest": 17}}, "-1": {"no_atom_moved_in_this_functional": true, "nearest_atoms_Å": {"As": [2.32, 2.32, 2.35, 2.36]}, "guest_off_its_site_Å": 0.12, "largest_move_of_a_host_atom_Å": 0.31, "the_cell's_moment_μB": 1, "moment_on_the_guest_μB": 0.21, "highest_filled_orbital": {"eV": 0.78, "percent_on_the_guest": 17}, "lowest_empty_orbital": {"eV": 1.74, "percent_on_the_guest": 20}}, "-2": {"no_atom_moved_in_this_functional": true, "nearest_atoms_Å": {"As": [2.31, 2.31, 2.33, 2.33]}, "guest_off_its_site_Å": 0.09, "largest_move_of_a_host_atom_Å": 0.3, "the_cell's_moment_μB": 0, "highest_filled_orbital": {"eV": 1.14, "percent_on_the_guest": 20}, "lowest_empty_orbital": {"eV": 2.44, "percent_on_the_guest": 1}}}}}, "structure": {"host": {"relaxed_in": "r²SCAN", "relaxed_by": "our DFT code", "cell": {"a": 4.784}, "sites": [["B", "4a", 0, 0, 0], ["As", "4c", 0.25, 0.25, 0.25]], "starting_structure": "a measured one from the Crystallography Open Database"}, "defect_in_r²SCAN": {"supercell_vectors_Å": [[-7.177, 0.0, 7.177], [0.0, 7.177, 7.177], [-7.177, 7.177, 0.0]], "the_16_nearest_atoms_from_the_guest_by_charge_Å": {"+1": [["As", 1.41, -1.43, -1.19], ["As", -1.41, 1.43, -1.19], ["As", 1.31, 1.32, 1.51], ["As", -1.31, -1.32, 1.51], ["B", 2.42, -0.01, -2.27], ["B", -2.42, 0.01, -2.27], ["B", 0.01, -2.43, -2.28], ["B", -0.01, 2.43, -2.28], ["B", 2.39, 2.39, 0.11], ["B", -2.39, -2.39, 0.11], ["B", 2.44, -2.44, 0.16], ["B", -2.44, 2.44, 0.16], ["B", -2.4, 0.02, 2.55], ["B", 2.4, -0.02, 2.55], ["B", -0.02, 2.41, 2.55], ["B", 0.02, -2.41, 2.55]], "0": [["As", 1.38, -1.4, -1.23], ["As", -1.39, 1.39, -1.23], ["As", 1.27, 1.29, 1.53], ["As", -1.28, -1.29, 1.52], ["B", 2.42, -0.02, -2.3], ["B", 2.36, 2.37, 0.12], ["B", -0.02, 2.43, -2.31], ["B", -2.43, 0.01, -2.3], ["B", 0.01, -2.43, -2.31], ["B", -2.37, -2.37, 0.12], ["B", 2.41, -2.43, 0.12], ["B", -2.42, 2.42, 0.12], ["B", 2.4, -0.02, 2.56], ["B", -2.41, 0.01, 2.55], ["B", -0.02, 2.41, 2.56], ["B", 0.01, -2.41, 2.56]], "-1": [["As", 1.37, -1.39, -1.24], ["As", -1.38, 1.38, -1.24], ["As", -1.29, -1.3, 1.47], ["As", 1.29, 1.3, 1.48], ["B", 2.42, -0.03, -2.31], ["B", -0.02, 2.43, -2.31], ["B", -2.43, 0.02, -2.31], ["B", 0.02, -2.43, -2.31], ["B", 2.39, 2.4, 0.13], ["B", -2.4, -2.4, 0.13], ["B", 2.41, -2.42, 0.11], ["B", -2.42, 2.42, 0.11], ["B", 2.4, 0.0, 2.54], ["B", -2.41, 0.0, 2.54], ["B", -0.01, 2.41, 2.54], ["B", 0.0, -2.41, 2.54]], "-2": [["As", 1.36, -1.37, -1.27], ["As", -1.36, 1.38, -1.26], ["As", -1.32, -1.31, 1.41], ["As", 1.3, 1.33, 1.41], ["B", 0.02, -2.41, -2.32], ["B", 2.42, -0.02, -2.33], ["B", -2.43, 0.05, -2.33], ["B", -0.04, 2.44, -2.32], ["B", 2.4, -2.4, 0.08], ["B", -2.42, 2.42, 0.08], ["B", -2.43, -2.42, 0.12], ["B", 2.41, 2.44, 0.12], ["B", -0.03, -2.4, 2.5], ["B", 2.4, 0.03, 2.51], ["B", -2.41, -0.01, 2.5], ["B", 0.01, 2.42, 2.5]]}}}, "notes": {"on all the methods": ["Charges from +2 to −2 were calculated, in a supercell of 54 atoms whose images lie 10.1 Å apart. There, at one mean-value k-point, away from Γ, VASP relaxed 38 defect structures with PBEsol, and then, with r²SCAN, the best at each charge that the defect held. A relaxation stops, often at its first step in the second functional, once it is predicted to gain under 4 meV more in the first or 8 meV in the second (16 after its first step), and that gain is counted. One that runs out of steps may have up to 50 meV left. The size correction (after Kumagai and Oba) uses a static permittivity of 9.4. Of the structures in PBEsol, 20 began from random distortions, at charges of +2, +1, 0, −1 and −2. Where PBEsol left other forms near the best there, the lowest few were relaxed in r²SCAN too. That stage found no clearly lower state that is counted.", "An electron that might trap itself beside it wasn't sought.", "Only the nearest neighbours are listed, so longer bonds may be left out.", "Every value leaves out spin–orbit coupling, which in r²SCAN narrows the host's gap by 0.07 eV (5%). It is strong in the 5d shell of Au, so any level or spin that involves that shell is less sure.", "The host was relaxed with its symmetry kept. On a coarser k-mesh that both codes took, VASP's gap with the supercell's PAW files differs from our DFT code's in HSE06 by +0.004 eV (+0.2%), and in DD-RSH-CAM by +0.047 eV (+2.6%). The conduction-band bottom is set by our DFT code's gap, so depths below it from VASP's cells would change by as much against VASP's own.", "DD-RSH-CAM's share of exact exchange comes from the electronic permittivity in r²SCAN, and wasn't made self-consistent. Fitted to the screening in the random-phase approximation on r²SCAN's bands, its inverse range is 1.37 Å⁻¹.", "The search can still miss a lower structure. In 91 settled defects of a random sample, twelve further random starting structures at each charge that they held lowered the least energy at some Fermi level by over 0.1 eV in 11, in r²SCAN's first supercell. The median of those falls was 0.4 eV (17% of the gap), and the largest 1.9 eV. Counting unstable charges too, 27 of 424 states fell by over 0.1 eV. This record's values include no such further random structures.", "To scale any error here, 0.1 eV is 5.5% of this crystal's gap in HSE06. The tests and other runs of ours that the methods' notes cite mostly used earlier builds of the programs."], "on r²SCAN": ["Aligned by the mean electrostatic potential, HSE06's valence-band top lies 0.30 eV below r²SCAN's, and its conduction-band bottom 0.15 eV above r²SCAN's, whose gap is 1.37 eV with the supercell's settings. Unless it is said below, a deep level stays put while those edges move, so its depth changes by that edge's shift.", "With r²SCAN, VASP also relaxed the states that are stable or nearly so in a larger supercell, of 128 atoms whose images lie 13.5 Å apart, and corrected them likewise. That changed their energies by +0.02 eV at +2, +0.09 eV at +1, +0.16 eV at +1 with the hole trapped, +0.12 eV at 0, −0.17 eV at −1 and −0.59 eV at −2. In that cell they and the perfect crystal were last relaxed with four k-points in place of one, which by itself changed their energies by up to 0.13 eV, except that a state with a trapped or a widely spread carrier kept one, and takes that change from a state without it. The results include those changes, while the structures and the relaxation that follows a capture are the first cell's. Any other charge takes the change of the nearest one that was repeated without a trapped carrier. Counting from the valence-band top, the first cell alone gave (+1/0) at 0.44 eV; (0/−1) at 1.32 eV. A still larger cell might move (0/−1), (−1/−2) and the formation energy by up to as much again, either way.", "At a charge of 0, it has 4 As at 2.32 to 2.37 Å, where B had 4 As at 2.07 Å. At a charge of −1, with one unpaired electron and 62% of the atoms' spin on one Au and two As, it has 4 As at 2.32 to 2.36 Å, where B had 4 As at 2.07 Å. At a charge of +1, with one unpaired electron and 44% of the atoms' spin on one Au and two As, it has 4 As at 2.33 to 2.40 Å, where B had 4 As at 2.07 Å. At a charge of −2, it has 4 As at 2.32 Å, where B had 4 As at 2.07 Å.", "These energies put the crystal 23 meV per atom above its competing phases of other formulas, which is within the functional's error, so it is taken as level with them, which narrows the chemical potentials' range or fixes them.", "The atoms then move, by 0.7 amu^½ Å in mass-weighted distance, and give 0.09 eV to phonons, so the emission peaks at 0.94 eV. By the forces that set off that motion, the phonons' mean energy is 69 meV, and so the Huang–Rhys factor is 1.2. That makes the band 0.18 eV wide at half its height in the cold, and 0.19 eV at 300 K. The two states' parabolas cross 2.6 eV up, which is the classical barrier to capture without light. Any error in HSE06's gap passes into these energies. Stiff modes rule the phonons' mean energy, so the Huang–Rhys factor is a lower bound. This isn't the light of a transition within Au's own d or f shells, which wasn't calculated. In our tests of an earlier version of this method in GaN, emission peaks were 0.15 to 0.9 eV too low, or 4 to 26% of its gap.", "Where Au has a partly filled d or f shell, its levels are less sure, since r²SCAN misplaces such a shell. That near the conduction-band bottom, and at so high a charge, (−1/−2) may not lie in the gap at all, given the error of the correction for the cell's size.", "The supercell's shape and volume were held, and the strain around this Au reaches its images, so the formation energies may be too high or too low.", "The chemical potentials rest on energies at 0 K in r²SCAN, by our DFT code, of the elements, the host and any competing phases, each relaxed within its symmetry and searched for lower magnetic states in small cells. Those phases were picked from lists of known and predicted crystals by earlier calculations and learned potentials' estimates, so one may have been missed. Unmeasured cells that seem to be only the host with a little of the guest weren't counted.", "The potentials depend on a compound of which our lists have no measured structure. If it isn't really so stable, the defect would usually cost less."], "on HSE06": ["Our DFT code then relaxed the perfect cell and seven of the defect's structures in HSE06, on the same lattice. The perfect cell's atoms hardly moved. The valence-band top is the perfect cell's highest level, moved by HSE06's step from its k-point to the true top, and the gap of 1.8 eV is HSE06's by our DFT code.", "At each structure's end our DFT code searched for a lower electronic state, with the net spin free. The atoms were held in that search, so it can miss a state that is lower only once they have moved. For the states that count it found none more than 0.03 eV lower.", "With r²SCAN, VASP also relaxed the states that are stable or nearly so in a larger supercell, of 128 atoms whose images lie 13.5 Å apart, and corrected them likewise. That changed their energies by +0.02 eV at +2, +0.09 eV at +1, +0.12 eV at 0, −0.17 eV at −1 and −0.59 eV at −2. In that cell they and the perfect crystal were last relaxed with four k-points in place of one, which by itself changed their energies by up to 0.13 eV, except that a state with a trapped or a widely spread carrier kept one, and takes that change from a state without it. HSE06 wasn't run in that cell, and its energies at those charges are given the same changes. A still larger cell might move a level by up to as much again, either way. Any other charge takes the change of the nearest one that was repeated without a trapped carrier. Where its own hole is spread and not trapped, that state takes the change of the one without it.", "As the Fermi level rises through the gap, the defect's charge goes from +1 to 0, then −1, then −2. (+1/0) lies 0.36 eV above the valence-band top and 1.46 eV below the conduction-band bottom. (0/−1) lies 0.92 eV above the valence-band top and 0.91 eV below the conduction-band bottom. (−1/−2) lies 1.54 eV above the valence-band top and 0.29 eV below the conduction-band bottom.", "At a charge of 0, it has 4 As at 2.33 to 2.36 Å, where B had 4 As at 2.07 Å. At a charge of +1, with one unpaired electron and 60% of the atoms' spin on one Au and four As, it has 4 As at 2.33 to 2.41 Å, where B had 4 As at 2.07 Å. At a charge of −1, with one unpaired electron and 57% of the atoms' spin on one Au and two As, it has 4 As at 2.32 to 2.36 Å, where B had 4 As at 2.07 Å. At a charge of −2, it has 4 As at 2.30 to 2.33 Å, where B had 4 As at 2.07 Å.", "The defect's own relaxation in HSE06 gained 0.00 eV at +2, 0.00 eV at +1, 0.00 eV at 0, 0.00 eV at −1 and 0.01 eV at −2.", "At a charge of −1 the defect can capture a hole from the valence-band top, which frees 0.92 eV. The atoms then move, by 0.8 amu^½ Å in mass-weighted distance, and give 0.10 eV to phonons, so the emission peaks at 0.82 eV. By the forces that set off that motion, the phonons' mean energy is 67 meV, and so the Huang–Rhys factor is 1.5. That makes the band 0.19 eV wide at half its height in the cold, and 0.21 eV at 300 K. The two states' parabolas cross 1.6 eV up, which is the classical barrier to capture without light. Any error in HSE06's gap passes into these energies. Stiff modes rule the phonons' mean energy, so the Huang–Rhys factor is a lower bound. This isn't the light of a transition within Au's own d or f shells, which wasn't calculated. This hybrid's light, as it's calculated here, wasn't checked against measurement.", "Where Au has a partly filled d or f shell, its levels are less sure, since its starting structures and spins come from semilocal functionals, and a hybrid too can misplace such a shell. That near the conduction-band bottom, and at so high a charge, (−1/−2) may not lie in the gap at all, given the error of the correction for the cell's size."], "on DD-RSH-CAM": ["Our DFT code then relaxed the perfect cell and seven of the defect's structures in DD-RSH-CAM, on the same lattice. The perfect cell's atoms hardly moved. The valence-band top is the perfect cell's highest level, moved by DD-RSH-CAM's step from its k-point to the true top, and the gap of 1.8 eV is DD-RSH-CAM's by our DFT code. DD-RSH-CAM's share of exact exchange falls from 100% at short range to 11% at long range, which is the inverse of the crystal's electronic permittivity, and is half way between at 0.3 Å.", "At each structure's end our DFT code searched for a lower electronic state, with the net spin free. The atoms were held in that search, so it can miss a state that is lower only once they have moved. For the states that count it found none more than 0.03 eV lower.", "With r²SCAN, VASP also relaxed the states that are stable or nearly so in a larger supercell, of 128 atoms whose images lie 13.5 Å apart, and corrected them likewise. That changed their energies by +0.02 eV at +2, +0.09 eV at +1, +0.12 eV at 0, −0.17 eV at −1 and −0.59 eV at −2. In that cell they and the perfect crystal were last relaxed with four k-points in place of one, which by itself changed their energies by up to 0.13 eV, except that a state with a trapped or a widely spread carrier kept one, and takes that change from a state without it. DD-RSH-CAM wasn't run in that cell, and its energies at those charges are given the same changes. A still larger cell might move a level by up to as much again, either way. Any other charge takes the change of the nearest one that was repeated without a trapped carrier. Where its own hole is spread and not trapped, that state takes the change of the one without it.", "As the Fermi level rises through the gap, the defect's charge goes from +1 to 0, then −1, then −2. (+1/0) lies 0.43 eV above the valence-band top and 1.36 eV below the conduction-band bottom. (0/−1) lies 0.97 eV above the valence-band top and 0.82 eV below the conduction-band bottom. (−1/−2) lies 1.58 eV above the valence-band top and 0.22 eV below the conduction-band bottom.", "That puts (+1/0) 1.35 eV, (0/−1) 0.80 eV and (−1/−2) 0.17 eV below HSE06's conduction-band bottom.", "At a charge of 0, it has 4 As at 2.34 to 2.37 Å, where B had 4 As at 2.07 Å. At a charge of +1, with one unpaired electron and 60% of the atoms' spin on one Au and four As, it has 4 As at 2.34 to 2.41 Å, where B had 4 As at 2.07 Å. At a charge of −1, with one unpaired electron and 56% of the atoms' spin on one Au and two As, it has 4 As at 2.32 to 2.36 Å, where B had 4 As at 2.07 Å. At a charge of −2, it has 4 As at 2.32 Å, where B had 4 As at 2.07 Å.", "The defect's own relaxation in DD-RSH-CAM gained 0.01 eV at +2, 0.00 eV at +1, 0.01 eV at 0, 0.00 eV at −1 and 0.00 eV at −2.", "At a charge of −1 the defect can capture a hole from the valence-band top, which frees 0.97 eV. The atoms then move, by 0.8 amu^½ Å in mass-weighted distance, and give 0.10 eV to phonons, so the emission peaks at 0.87 eV. By the forces that set off that motion, the phonons' mean energy is 68 meV, and so the Huang–Rhys factor is 1.5. That makes the band 0.20 eV wide at half its height in the cold, and 0.21 eV at 300 K. The two states' parabolas cross 1.8 eV up, which is the classical barrier to capture without light. Any error in DD-RSH-CAM's gap passes into these energies. Stiff modes rule the phonons' mean energy, so the Huang–Rhys factor is a lower bound. This isn't the light of a transition within Au's own d or f shells, which wasn't calculated. This hybrid's light, as it's calculated here, wasn't checked against measurement.", "Where Au has a partly filled d or f shell, its levels are less sure, since its starting structures and spins come from semilocal functionals, and a hybrid too can misplace such a shell. That near the conduction-band bottom, and at so high a charge, (−1/−2) may not lie in the gap at all, given the error of the correction for the cell's size."]}, "run_times": ["HSE06 single point, with a search for lower states, in our DFT code, 2 runs (54 atoms): 63 to 266 s each on 8 vCPUs (Intel Xeon).", "HSE06 relaxation, with a search for lower states, in our DFT code, 8 runs (54 atoms): 72 to 1,383 s each on 8 vCPUs (AMD EPYC, Intel Xeon).", "HSE06 band edges of the host in our DFT code (2 atoms): 5 s on 16 vCPUs (AMD EPYC).", "DD-RSH-CAM single point, with a search for lower states, in our DFT code, 2 runs (54 atoms): 106 to 127 s each on 8 vCPUs (AMD EPYC, Intel Xeon).", "DD-RSH-CAM relaxation, with a search for lower states, in our DFT code, 8 runs (54 atoms): 134 to 2,751 s each on 8 vCPUs (AMD EPYC, Intel Xeon).", "DD-RSH-CAM band edges of the host in our DFT code (2 atoms): 6 s on 16 vCPUs (AMD EPYC).", "HSE06 single point of a reference in our DFT code, 2 runs (1 to 12 atoms): 9 to 13 s each on 8 vCPUs (AMD EPYC).", "r²SCAN single point, with a search for lower states, in our DFT code, 5 runs (54 atoms): 25 to 122 s each on 8 vCPUs (AMD EPYC, Intel Xeon).", "r²SCAN single point of a reference in our DFT code, 2 runs (1 to 12 atoms): 3 to 8 s each on 8 vCPUs (AMD EPYC, Intel Xeon).", "G₀W₀ of the host in our DFT code (2 atoms): 17 s on 16 vCPUs (Intel Xeon).", "G₀W₀ of a doped supercell in our DFT code, 2 runs (54 atoms): 39 to 40 s each on 16 vCPUs (Intel Xeon)."]}